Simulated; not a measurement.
{"formula": "Rb5OsO6", "space_group": "C2/m", "property": "magnetic ground state among collinear orders", "method": {"name": "r²SCAN", "program": "dft", "known_error": "On insulators without a U in our tests, it told rightly whether a magnet has a net moment or is an antiferromagnet in 124 of 135, missed measured ordered moments by 0.4 μB on average, and gave an order to 9 of 22 that really have none. Its competing phases and elements may have used any of our builds. Put on one zero, their energies agreed within 0.13 meV per atom in nine of ten, but about one magnetic run in fifty ended in another state."}, "notes": ["The moments are spins alone, and a site's is that within a sphere whose radius is about 0.4 of its atom's shortest bond. That holds only a third to three quarters of a 4d or 5d ion's spin.", "A label such as O1 counts that element's sites, in the structure's order.", "The values with spin–orbit coupling rest on a further run, with no atom moved and the spins started along c. All the others leave it out.", "The magnetic orders were compared without spin–orbit coupling, which is strong on Os, and can change which is lowest."], "caution": "Some of these results are doubtful; see the notes after them.", "structure": {"cell": {"a": 6.639, "b": 11.376, "c": 6.432, "beta": 110.72}, "sites": [["Rb", "2a", 0, 0, 0], ["Rb", "4g", 0, 0.334, 0], ["Rb", "4h", 0, 0.1666, 0.5], ["Os", "2d", 0, 0.5, 0.5], ["O", "4i", 0.3258, 0, 0.6845], ["O", "8j", 0.179, 0.3822, 0.6837]], "relaxed_in": "r²SCAN", "starting_structure": "a calculated one, made by putting other elements into a structure from the Materials Project or the Crystallography Open Database and relaxing it with the learned potential PET-OMat"}, "values": {"magnetic_order": "ferromagnetic", "kind_of_order_is_decided_in_this_method": false, "net_moment_μB_per_formula_unit": 1.0, "magnetisation_T": 0.051, "site_moments_μB": {"Os": 0.41, "O1": 0.08, "O2": [0.07, -0.02]}, "with_spin_orbit": {"sizes_of_spin_moments_μB": {"Os": 0.38}, "net_spin_moment_μB_per_formula_unit": 0.93}, "without_it_on_the_same_k_points": {"sizes_of_spin_moments_μB": {"Os": 0.41}, "net_spin_moment_μB_per_formula_unit": 1.0}, "list_of_orders_from_another_structure_or_filling": [{"order": "spins opposed in all of the Os–Os pairs at 6.43 Å and half at 6.58 Å", "energy_meV_per_magnetic_atom": -0.9}, {"order": "parallel spins", "energy_meV_per_magnetic_atom": 0}, {"order": "spins opposed in all of the Os–Os pairs at 6.43 Å and none at 6.58 Å", "energy_meV_per_magnetic_atom": 1.4}, {"order": "spins opposed in none of the Os–Os pairs at 6.43 Å and half at 6.58 Å", "energy_meV_per_magnetic_atom": 1.6}]}, "ground_state": {"method": "r²SCAN", "program": "dft", "energy_above_hull_meV_per_atom": 0}, "notes_on_the_results": {"notes": ["Opposed spins lay about as low or lower in the rougher runs, and that order may not have been relaxed in the structure by which parallel spins then gained, so the kind of order isn't decided.", "By their coarse meshes of k-points, the list's energies can be several meV off.", "The runs in the list of orders had another structure, spin state or filling of the orbitals than the ground state, so their energies don't measure the coupling of its spins.", "This is the lowest state found from seven collinear starts. The list's distances and energies, per Os, are from rougher runs with fewer k-points, on the structure to which parallel spins first relaxed. With the two compared states relaxed and with the full k-points, the best other state (spins opposed in none of the pairs at 6.43 Å and half at 6.58 Å) lies 2.2 meV per Os higher. The list leaves out further states, from +2.2 up.", "Parallel spins gain 28 meV per Os by a distortion that changes the crystal's symmetry, to which an opposed order led, and the comparison allows for that.", "A distortion to a lower symmetry strains the crystal by up to 0.3% and shifts atoms by up to 0.03 Å, which is averaged out in the structure that is given. Before that averaging, Os has 6 O (2 at 1.87 and 4 at 1.93 Å).", "Without a U, the gap in r²SCAN of a compound with moments on an open d shell can be several times too narrow."]}}